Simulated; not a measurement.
{"formula": "In2Ga9Al", "space_group": "P4/mmm", "property": "orbital make-up of the electronic states", "method": {"name": "r²SCAN, with Löwdin's projections of the states", "program": "our DFT code", "known_error": "In our tests on 61 crystals, our DFT code and VASP agreed within 0.05 eV on a centre and 1 point on a share nine times in ten, but another choice of orbitals often changes a share by 10 to 60% of itself, and typically moves a centre by 0.1 eV, or by 0.3 for an early metal's d and 0.7 for a metal's p."}, "notes": ["Our DFT code projects the states on free atoms' orbitals, made orthogonal by Löwdin's method, and our own script averages over energy, so counts and shares are approximate.", "A shell's centre is the mean energy of the middle 80% of its filled states, over all its element's atoms, and its marks are the means around their 10% and 90% points. Its count includes its share of the bonds, so a formally empty shell has one too.", "Energies are from the Fermi level, and states are counted down to −17 eV. A shell may have gaps between its marks, so its centre is a mean and needn't be a level. Weight in a distant band can pull a mark far out, and the centre too.", "Densities of states are of both spins, and are converged to about 5%, except beside narrow peaks and in dips. Those at the Fermi level are averaged over about 0.1 eV, so beside a steep edge they take in its tail.", "The rest of the states lies in shells that aren't named, such as most elements' outer s, or in no orbital, as between the atoms.", "These states are calculated without spin–orbit coupling, which would split In 5p."], "caution": "The crystal's structure or ground state is in some doubt; see the notes after the results.", "structure": {"cell": {"a": 3.852, "c": 15.787}, "sites": [["In", "2g", 0, 0, 0.3505], ["Ga", "1c", 0.5, 0.5, 0], ["Ga", "2e", 0, 0.5, 0.5], ["Ga", "2h", 0.5, 0.5, 0.2706], ["Ga", "4i", 0, 0.5, 0.1408], ["Al", "1a", 0, 0, 0]], "relaxed_in": "r²SCAN", "starting_structure": "a calculated one from the Alexandria database"}, "values": {"filled_shells": {"In 5s": {"electrons_per_atom": 1.2, "centre_eV": -4.58, "lower_mark_eV": -8.7, "upper_mark_eV": -1.1}, "In 5p": {"electrons_per_atom": 1.6, "centre_eV": -3.74, "lower_mark_eV": -8.7, "upper_mark_eV": -0.5}, "Ga 4s": {"electrons_per_atom": 1.2, "centre_eV": -5.54, "lower_mark_eV": -10.0, "upper_mark_eV": -1.3}, "Ga 4p": {"electrons_per_atom": 1.9, "centre_eV": -4.07, "lower_mark_eV": -9.1, "upper_mark_eV": -0.6}, "Al 3p": {"electrons_per_atom": 1.8, "centre_eV": -5.03, "lower_mark_eV": -10.2, "upper_mark_eV": -1.0}}, "states_at_the_fermi_level_per_eV_per_atom": 0.41, "mean_states_per_eV_per_atom_in_ranges_from_the_fermi_level": {"−1.5 to 0 eV": 0.38, "−0.3 to 0 eV": 0.39, "0 to 0.3 eV": 0.38, "0 to 1.5 eV": 0.39}, "shares_at_the_fermi_level_percent": {"Ga 4p": 56, "Ga 4s": 19, "In 5p": 12, "In 5s": 5, "Al 3p": 4, "the rest": 5}, "states_at_the_fermi_level_per_eV_per_atom_of_its_element": {"In 5s": 0.12, "In 5p": 0.3, "Ga 4s": 0.1, "Ga 4p": 0.31, "Al 3p": 0.18}}, "ground_state": {"method": "r²SCAN", "program": "our DFT code", "energy_above_hull_meV_per_atom": 112, "magnetic_order": "none"}, "notes_on_the_results": {"notes": ["Within 1.5 eV of the Fermi level the density of states, per eV and atom and averaged over about 0.1 eV, is highest (0.43) at +1.05 eV. Within 1.5 eV of the Fermi level it is lowest (0.35) at the lower end of that range.", "The remaining notes are on the crystal's structure and ground state.", "The crystal's relaxation moved far from the starting structure."]}, "run_times": {"this_property": ["Our DFT code, r²SCAN single point with density of states (12 atoms, 243 k-points, 1,445-point k-mesh for the density of states): 17 s on 16 vCPUs (AMD EPYC)."]}}